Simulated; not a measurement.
{"formula": "KSrF3", "space_group": "Pmmn", "property": "point defect", "of": {"defect": "F vacancy", "site": ["F", "2b", 0.25, 0.75, 0.0874]}, "method": {"name": "r²SCAN supercell at one k-point, searched from several starting structures in PBEsol, corrected for its size, and set against HSE06's band edges", "program": "VASP 6.6.1, with our DFT code for the band edges and the permittivity, and pydefect 0.10.1 for the correction", "known_error": "Seven anion vacancies' levels were 0.6 eV from measured ones on average; formation energies were 0.5 eV off for Schottky and Frenkel pairs, nearly all in halides, and a like calculation of neutral oxygen vacancies was 0.8 eV off."}, "notes": ["The remaining notes are on the crystal's structure and ground state.", "The gap of a halide in r²SCAN is typically 25 to 35% too narrow, by our tests."], "caution": "Some of these results are doubtful; see the notes after them.", "values": {"host_band_gap_eV": 8.23, "stable_charges": [1, 0, -1], "transition_levels": [{"charges": "+1/0", "above_valence_band_eV": 6.87, "below_conduction_band_eV": 1.36}, {"charges": "0/-1", "above_valence_band_eV": 7.96, "below_conduction_band_eV": 0.27}], "formation_energy_with_fermi_level_at_valence_band_top_eV": {"+1": -6.21, "0": 0.66, "-1": 8.62}, "formation_energy_with_fermi_level_in_mid_gap_eV": -2.09, "growth_for_these_energies": {"favours_the_defect": "most", "chemical_potentials_from_elements_at_0_K_eV": {"F": -5.86}, "in_equilibrium_with": ["the phases into which the crystal would decompose, in its place", "elemental K", "solid KF from the Materials Project"]}, "opposite_growth": {"chemical_potentials_from_elements_at_0_K_eV": {"F": -1.09}, "in_equilibrium_with": ["the phases into which the crystal would decompose, in its place", "F₂ gas at 1000 K and 1 bar"], "adds_to_formation_energy_eV": 4.77}, "unpaired_electrons": {"+1": 0, "0": 1, "-1": 0}, "capture_of_a_carrier": {"charge_before": 0, "captures": "hole", "zero_phonon_line_eV": 6.87, "relaxation_energy_eV": 1.54, "mean_phonon_energy_meV": 27, "huang_rhys_factor": 56.4, "classical_barrier_to_nonradiative_capture_eV": 4.63, "emission_peak_if_radiative_eV": 5.33, "emission_width_at_300_K_eV": 0.69}}, "structure": {"origin_choice": 2, "cell": {"a": 3.801, "b": 6.02, "c": 7.861}, "sites": [["K", "2a", 0.25, 0.25, 0.1234], ["Sr", "2b", 0.25, 0.75, 0.3866], ["F", "2b", 0.25, 0.75, 0.0874], ["F", "4e", 0.25, 0.5074, 0.6419]], "relaxed_in": "r²SCAN", "starting_structure": "a calculated one from the Alexandria database"}, "ground_state": {"method": "r²SCAN", "program": "our DFT code", "energy_above_hull_meV_per_atom": 65, "magnetic_order": "none"}, "notes_on_the_results": {"notes": ["By its imaginary polar vibration the perfect crystal would distort at 0 K, and these numbers are for the undistorted form.", "Charges from +1 to −1 were calculated, in a supercell of 50 atoms whose images lie 9.7 Å apart. There, at one mean-value k-point, away from Γ, VASP relaxed seven defect structures with PBEsol, and then, with r²SCAN, the best at each charge that the defect held. A relaxation stops, often at its first step in the second functional, once it is predicted to gain under 4 meV more in the first or 8 meV in the second, and that gain is counted. One that runs out of steps may have up to 50 meV left. The size correction (after Kumagai and Oba) uses a static permittivity taken as 6 to 107 by axis. In our DFT code's perturbation theory with r²SCAN a polar vibration is imaginary, at 53i cm⁻¹, so the crystal has no static permittivity of its own, and that vibration is taken as real and very soft. Of two sites it is on the one that is lowest at a charge of +1, by 0.28 eV in PBEsol. Its other charges were started only there, and on another site its levels may differ.", "Aligned by the mean electrostatic potential, HSE06's valence-band top lies 1.05 eV below r²SCAN's, and its conduction-band bottom 0.29 eV above r²SCAN's, whose gap is 6.89 eV with the supercell's settings. Unless it is said below, a deep level stays put while those edges move, so its depth changes by that edge's shift.", "At a charge of +1, its nearest Sr (at first 2.35 Å away) moves about 0.25 Å outwards, and its 2 nearest K (at first 2.52 Å away) move about 0.2 Å outwards. At a charge of 0, with one unpaired electron and 86% of the atoms' spin on four K and one Sr, its nearest Sr (at first 2.35 Å away) moves about 0.05 Å inwards, and its 2 nearest K (at first 2.52 Å away) move about 0.05 Å outwards. At a charge of −1, its nearest Sr (at first 2.35 Å away) moves about 0.15 Å inwards, and its 2 nearest K (at first 2.52 Å away) move by under 0.05 Å on average.", "These energies put the crystal 65 meV per atom above its competing phases of other formulas, so it is taken as level with them, which narrows the chemical potentials' range or fixes them.", "At a charge of 0 the defect can capture a hole from the valence-band top, which frees 6.87 eV. The atoms then move, by 6.7 amu^½ Å in mass-weighted distance, and give 1.54 eV to phonons, so the emission peaks at 5.33 eV. Of that relaxation, 0.86 eV is the correction for the cell's size, mostly for the ions' polarisation beyond it. The motion and its forces are only those within the cell. By the forces that set off that motion, the phonons' mean energy is 27 meV, and so the Huang–Rhys factor is 56. That makes the band 0.48 eV wide at half its height in the cold, and 0.69 eV at 300 K. The two states' parabolas cross 4.6 eV up, which is the classical barrier to capture without light. Any error in HSE06's gap passes into these energies. Stiff modes rule the phonons' mean energy, so the Huang–Rhys factor is a lower bound. In our tests in GaN, this method's emission peaks were 0.15 to 0.9 eV too low.", "F₂ is taken as no richer than at 1000 K and 1 bar, and all else is at 0 K. With the Fermi level less than 6.21 eV above the valence-band top its energy is below zero, so it would form until it had pushed the Fermi level back. No growth is in equilibrium with so unstable a crystal. Its own atoms' chemical potentials are on average 0.06 eV higher than those that are used, and one element's may be many times that, which would shift the formation energies, but not the levels.", "The level (0/−1) lies inside r²SCAN's own conduction band, and would leave the gap if it moved with that edge to HSE06's. HSE06 often makes so wide a gap too narrow, by a few tenths of an eV or, in the widest, by over 2 eV, so levels may lie further from one edge or both than is given, and one just inside the true gap may be missed. The edges' error also passes into the formation energies of charged states, and of those with a shallow or localised carrier.", "Another form of this crystal is 1 meV per atom lower, so this one may be unstable to a distortion that this supercell can't hold."]}, "run_times": {"this_property": ["Our DFT code, r²SCAN single point (10 atoms, 48 k-points): 8 s on 4 vCPUs (Intel Xeon).", "Our DFT code, HSE06 single point with band energies (10 atoms, 45 k-points, bands at 1 k-point): 21 s on 16 vCPUs (Intel Xeon).", "Our DFT code, r²SCAN single point with band energies (10 atoms, 108 k-points, bands at 4 k-points): 7 s on 4 vCPUs (Intel Xeon).", "Our DFT code, r²SCAN DFPT Γ-point phonons, permittivity and Born charges with their ground state (10 atoms, 48 k-points, further k-points of its own for the field's response): 16 s on 16 vCPUs (Intel Xeon).", "pydefect, finite-size charge corrections, 8 runs: 2 to 5 s each on 4 vCPUs, summing to 24 s.", "Its runs, timed or not, include those on the perfect crystal, and any on an element, but not those behind its hull of competing phases."]}}